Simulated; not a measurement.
{"formula": "Sr3MoN4", "space_group": "C2/c", "property": "electric field gradients and quadrupole couplings", "method": {"name": "r²SCAN", "program": "dft", "known_error": "In our tests on 74 crystals, 83 quadrupole couplings of various elements lay typically 10% from the measured ones, and within 25% four times in five, though small ones can be far off."}, "notes": ["The gradients are for atoms at rest. Vzz is the tensor's principal value of largest size. A coupling is the size of eQVzz/h, for the isotope's tabulated quadrupole moment Q (Stone, IAEA, INDC(NDS)-0833, 2021). A site's number counts its element's sites in the structure's order.", "The remaining notes are on the crystal's structure and ground state.", "The gap in r²SCAN is typically 20 to 30% too narrow, by our tests."], "caution": "Some of these results are doubtful; see the notes after them.", "structure": {"cell": {"a": 17.855, "b": 10.307, "c": 9.899, "beta": 98}, "sites": [["Sr", "4e", 0, 0.0136, 0.25], ["Sr", "8f", 0.0219, 0.3392, 0.588], ["Sr", "8f", 0.1537, 0.2344, 0.0998], ["Sr", "8f", 0.1773, 0.1279, 0.4542], ["Sr", "8f", 0.1859, 0.4651, 0.7983], ["Mo", "4e", 0, 0.3346, 0.25], ["Mo", "8f", 0.1758, 0.1479, 0.7882], ["N", "8f", 0.0505, 0.2224, 0.3776], ["N", "8f", 0.065, 0.4335, 0.1568], ["N", "8f", 0.0978, 0.2536, 0.8359], ["N", "8f", 0.1396, 0.0023, 0.6921], ["N", "8f", 0.2348, 0.2468, 0.684], ["N", "8f", 0.2396, 0.0947, 0.9432]], "relaxed_in": "r²SCAN", "starting_structure": "a measured one from the Crystallography Open Database"}, "values": {"sites": {"Sr1": {"Vzz_1e21_V_per_m2": 10.8, "asymmetry": 0.85, "isotope": "87Sr", "quadrupole_coupling_size_MHz": 79.5, "highest_NQR_line_MHz": 12.4}, "Sr2": {"Vzz_1e21_V_per_m2": 5.39, "asymmetry": 0.61, "isotope": "87Sr", "quadrupole_coupling_size_MHz": 39.8, "highest_NQR_line_MHz": 6.42}, "Sr3": {"Vzz_1e21_V_per_m2": -4.66, "asymmetry": 0.71, "isotope": "87Sr", "quadrupole_coupling_size_MHz": 34.4, "highest_NQR_line_MHz": 5.48}, "Sr4": {"Vzz_1e21_V_per_m2": -3.27, "asymmetry": 0.98, "isotope": "87Sr", "quadrupole_coupling_size_MHz": 24.1, "highest_NQR_line_MHz": 3.68}, "Sr5": {"Vzz_1e21_V_per_m2": -6.08, "asymmetry": 0.99, "isotope": "87Sr", "quadrupole_coupling_size_MHz": 44.9, "highest_NQR_line_MHz": 6.84}, "Mo1": {"Vzz_1e21_V_per_m2": 7.56, "asymmetry": 0.7, "isotope": "95Mo", "quadrupole_coupling_size_MHz": 4.02, "highest_NQR_line_MHz": 1.12}, "Mo2": {"Vzz_1e21_V_per_m2": -2.49, "asymmetry": 0.66, "isotope": "95Mo", "quadrupole_coupling_size_MHz": 1.33, "highest_NQR_line_MHz": 0.371}, "N1": {"Vzz_1e21_V_per_m2": 2.13, "asymmetry": 0.64, "Vzz_axis": "at 73° to its shortest bond (to Mo)", "isotope": "14N", "quadrupole_coupling_size_MHz": 1.05, "highest_NQR_line_MHz": 0.961}, "N2": {"Vzz_1e21_V_per_m2": 1.41, "asymmetry": 0.66, "Vzz_axis": "at 69° to its shortest bond (to Mo)", "isotope": "14N", "quadrupole_coupling_size_MHz": 0.698, "highest_NQR_line_MHz": 0.639}, "N3": {"Vzz_1e21_V_per_m2": -1.9, "asymmetry": 0.84, "Vzz_axis": "towards a neighbouring Mo", "isotope": "14N", "quadrupole_coupling_size_MHz": 0.939, "highest_NQR_line_MHz": 0.901}, "N4": {"Vzz_1e21_V_per_m2": -2.08, "asymmetry": 0.35, "Vzz_axis": "towards a neighbouring Mo", "isotope": "14N", "quadrupole_coupling_size_MHz": 1.03, "highest_NQR_line_MHz": 0.86}, "N5": {"Vzz_1e21_V_per_m2": 1.96, "asymmetry": 0.83, "Vzz_axis": "at 87° to its shortest bond (to Mo)", "isotope": "14N", "quadrupole_coupling_size_MHz": 0.967, "highest_NQR_line_MHz": 0.925}, "N6": {"Vzz_1e21_V_per_m2": 1.55, "asymmetry": 0.28, "Vzz_axis": "at 83° to its shortest bond (to Mo)", "isotope": "14N", "quadrupole_coupling_size_MHz": 0.766, "highest_NQR_line_MHz": 0.628}}}, "ground_state": {"method": "r²SCAN", "program": "dft", "energy_above_hull_meV_per_atom": 0, "magnetic_order": "none"}, "notes_on_the_results": {"notes": ["By Löwdin's projections, N1's p orbital along the axis of Vzz holds 1.35 electrons, and the two across it 1.39 each on average; N4's p orbital along the axis of Vzz holds 1.37 electrons, and the two across it 1.37 each on average; N5's p orbital along the axis of Vzz holds 1.37 electrons, and the two across it 1.39 each on average. These counts move charge from anions to cations, so they compare only between sites with like neighbours, and to about 0.03 electron. In our tests an imbalance of under 0.2 electron followed the gradient poorly.", "Where the asymmetry is near 1, Vzz's sign and axis say little."]}, "run_times": {"this_property": ["r²SCAN single point with electric field gradients (48 atoms, 48 k-points): 26 s on 16 vCPUs (AMD EPYC).", "r²SCAN single point (48 atoms, 48 k-points): 46 s on 16 vCPUs (AMD EPYC).", "Together these used 19 vCPU-minutes."]}}